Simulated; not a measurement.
{"film": "amorphous In–Ga–Zn oxide (In:Ga:Zn = 2:3:1)", "defect": "one added H", "series": "Added H atoms in amorphous In–Ga–Zn oxide (In:Ga:Zn = 2:3:1), from site to site", "method": "Plane-wave PAW DFT in our DFT code, at the one k-point (¼, ¼, ¼) and at the film's own fixed lattice. r²SCAN found the structures, with the middle of a smooth cutoff at 330 eV in the searches and then at 540 eV. HSE06, DD-PBE0 and HISS are single points at those structures, at 510 eV. DD-PBE0 has 1/ε∞ = 0.282 of exact exchange, by the film's calculated ε∞, and HISS is a double range-separated hybrid. An even number of electrons was relaxed without spin, and then tested for a lower magnetic state in r²SCAN, but in the hybrids only at saddles with a narrow gap. \"HSE06, relaxed\" is no single point, but has each structure converged again in HSE06. At each charge DFT relaxed starting structures about the site, and for a full shell that stayed there a learned potential proposed more. The lowest form at the site was taken, which needn't be the lowest in the cell. Where hops were searched, it then settled, step by step, into any lower minimum that it reaches with its electrons kept, either over less than 0.2 eV or, if that minimum is no hop away, by a way no higher than its lowest hop. Values are for the settled form unless they say otherwise. H was searched throughout one sphere, of radius 3.5 Å about an O, so its forms lie at different places. At +1 it's a hydroxyl. At −1 it was searched as H⁻ on metal, and separately as a hydroxyl beside two electrons that metals trap within 4.2 Å of the H, and a level takes the lower of those in each method unless it says otherwise. That second search mostly began by drawing two metals together as the O between them made way. It had no learned potential, hops or settling, so how fast its form arises is unknown, and charge 0 wasn't started from it. A formation energy has the Fermi level at the conduction edge, counts O from ½O₂ and H from ½H₂ at rest, and has Kumagai and Oba's correction for a charge's images. A level (q/q′) is the Fermi level at which those charges tie. Levels are counted from the same method's conduction edge in the perfect cell, with its atoms at rest, so a negative one is in the gap and a positive one in the band. That edge is at Γ, from a 2×2×2 mesh. Electrons that spread over more than a quarter of the atoms are the band's, and give no value. Atoms' shares and charges, lengths and harmonic wavenumbers are r²SCAN's. A free energy adds the ideal gas and three modes for each atom that comes or goes, and no other change in the film's vibrations or edges. To see whether the glass itself had relaxed, each full shell's form was undone, with any missing O put back in the best of up to 25 holes. A form one hop away wasn't, and may include such a gain. It's the end of one of the lowest few hops, and others may end lower. In, Ga and Zn count as bonded to O within 2.65, 2.35 and 2.5 Å, and to H within 2.45, 2.2 and 2.25. A bond to O is broken or made if it passes that by 0.15 Å on both sides. Coordinates are in Å from the O, the vacant site, the H or the middle of two H.", "film's_making": "The film is modelled by 8 cubic, periodic and stoichiometric cells of 174 atoms, with no surface and no hydrogen of their own. A learned potential cooled each from a melt, at 10 K/ps from 1,900 to 700 K, at no pressure. r²SCAN relaxed the cells to zero pressure, though a cube keeps a shear stress of about 1 GPa, and aged them: it put a vacancy (neutral, and +2) or a proton at each O, or a hydride beside each metal atom, relaxed, undid that and relaxed again, and kept any form that was over 0.04 eV lower with no O–O or metal–metal bond. A wider search can still find lower ones. A sputtered or ALD film isn't made so, and its structure may differ.", "known_errors": "At 34 sites r²SCAN's search was repeated with twice the effort and another seed. Of their 60 forms, 49 kept their energy within 0.05 eV. Seven came out lower, by up to 0.4 eV (about 30% of r²SCAN's gap), and four higher, by up to 0.75. Forms in five compositions were relaxed again in cells eight times as large, in r²SCAN at the lower cutoff and with no new search. Some bare vacancies then gave their electrons to the band, and fell by 0.4 to 1.5 eV (30% of r²SCAN's gap or more), so the small cell can hold forms that a film wouldn't. They were all three neutral ones whose filled level lay within 0.3 eV of the conduction edge, three of 13 from there to 0.7, and seven of nine at +1 within 0.6, but none of 13 deeper forms. With electrons kept at the defect, 39 levels moved by 0.05 eV (root mean square; 4% of that gap), and 81 formation energies by 0.06, but 20 others, in which more than five atoms move over 0.5 Å, by 0.18 (15%). At the same structures, 16 r²SCAN levels differed in VASP by 0.04 eV, and 40 formation energies by 0.07 (root mean squares; 3 and 5% of the gap). From each method's conduction edge, 29 levels lay on average 0.57 eV higher in r²SCAN than in the RPA with G₀W₀'s edge, and 0.40 higher in HSE06 (19 and 14% of G₀W₀'s gap). DD-PBE0's and HISS's differed from the RPA's by 2 and 5% of it (root mean squares), though their gaps are 17% wider. Those tests were made before the hydroxyl was searched at −1. With about twice the starts its energy stayed within 0.05 eV at 17 of 24 sites, fell at six, by up to 0.3 eV (about 25% of r²SCAN's gap), and rose at one, by 0.4. A site then also starts from the whole cell's other minima, which lowered about one in eight, by a median of 0.3 eV and up to 1.2. Others may be missed by as much. In cells eight times as large, 20 forms with two electrons trapped beside one H were relaxed again too. Five of the nine whose filled level lay over r²SCAN's conduction edge or within 0.3 eV of it gave them to the band, but none of 11 deeper ones. With their electrons kept, their levels moved by 0.05 eV (root mean square; 3% of r²SCAN's gap). With the hydroxyl, 13 r²SCAN levels differed in VASP by 0.02 eV (2% of the gap), and 11 lay on average 0.57 eV over the RPA's, HSE06's 0.36 over, DD-PBE0's 0.04 under and HISS's 0.06 over (19, 12, 1 and 2% of G₀W₀'s gap). The correction for images puts its whole charge at the H, which by a model of two point charges lowers its level by about 0.02 eV.", "lab_check": "We found no measured thermodynamic level or formation energy of this defect in an amorphous film, so those and their trends with composition are unchecked. r²SCAN and HSE06 make H a shallow donor in crystalline ZnO, In₂O₃ and β-Ga₂O₃, as H or muonium is observed to be, while DD-PBE0 and HISS put its (+1/−1) level 0.3 eV under β-Ga₂O₃'s conduction edge. In dense amorphous InGaZnO₄ each method makes the lowest H⁺ stabler than the lowest H⁻ up to the conduction edge, in all eight cells, and in HSE06 no neutral atom was stable at any of 58 sites, as measured carriers and muons imply. A hydroxyl beside two trapped electrons, which was searched after that check, is stabler than the cell's lowest H⁺ at the edge in one of them in DD-PBE0 and HISS, and in none in r²SCAN or HSE06. With no bar set, H⁻'s filled level there (at the 50 or so sites where it stood out from the valence band) was on average 27% shallower in HSE06 than a measured state that grows with H but may be OH's, and 3 to 6% deeper in HISS and DD-PBE0. Five of hydrogen's harmonic wavenumbers in crystalline ZnO and In₂O₃ were 5.3% from measured ones in r²SCAN (root mean square, with the stretches' anharmonicity taken out), which just misses our bar of 5%. HSE06's gap of amorphous InGaZnO₄ is 21% under measured ones, and DD-PBE0's and HISS's are 8 to 9% over.", "cell": {"atoms": "In24 Ga36 Zn12 O102", "side_Å": 12.95, "film's_density_g/cm³": 5.81}, "site": "cell 5, site 104, an O that was chosen at random, apart from its cell's others", "cell's_gap_eV": {"r²SCAN": 1.56, "HSE06": 2.67, "DD-PBE0": 3.69, "HISS": 3.62, "HSE06, relaxed": 2.74}, "calculated_static_permittivity_in_the_correction": 12.9, "charges": [{"charge": "+1", "starting_structures": "62, of which 12 went to another place or bonding", "hydrogen_is": "a hydroxyl", "hydrogen": [{"nearest_O_Å": 0.989, "next_O_Å": 1.82, "between_those_O_Å": 2.78, "nearest_O's_metals": "Ga at 2.10 Å (6 O), In at 2.29 Å (6 O), Zn at 2.32 Å (5 O)", "Bader_charge_e": 0.62}], "from_the_chosen_site_Å": 2.78, "film's_change": {"furthest_move": "Zn by 0.38 Å", "bonds_broken": "1 Zn–O", "bonds_made": "1 Zn–O"}, "atoms_within_3.5_Å_xyz": "H 0.00 0.00 0.00; O -0.01 -0.96 0.22; O -0.44 1.74 -0.28; Ga -0.44 -1.05 2.27; Zn -0.15 -1.70 -1.98; O -2.10 -0.15 1.72; O 0.29 0.82 2.66; Zn 0.48 1.55 -2.34; In 2.01 -2.00 0.52; In -1.42 1.91 1.65; O 2.18 1.07 -1.59; O -0.59 -0.06 -2.89; In -2.73 -1.38 0.04; O 1.75 -2.12 -1.60; O 2.95 -0.20 1.31; Ga 2.10 1.13 2.30; O 1.06 -2.15 2.41", "H's_wavenumbers_cm⁻¹": [3275, 1071, 883], "formation_energy_eV": {"r²SCAN": -1.15, "HSE06": -0.96, "DD-PBE0": -0.54, "HISS": -0.58, "HSE06, relaxed": -0.93}, "of_which_the_images'_correction_in_r²SCAN_eV": 0.11, "to_add_for_a_free_energy_eV": {"for its H, against 0.05 bar of H₂": {"100 °C": 0.44}}}, {"charge": "0", "searched_without": "any start from the hydroxyl beside trapped electrons, which with one electron may be a form too, and the lowest", "starting_structures": "2, of which 1 trapped their charge elsewhere in the film and 1 gave electrons to the conduction band", "no_form": "r²SCAN found none here, and the hybrids weren't tried."}, {"charge": "−1", "searched_as": "H⁻ on metal", "starting_structures": "45, of which 9 went to another place or bonding and 11 gave electrons to the conduction band", "hydrogen_is": "H on metal", "hydrogen": [{"nearest_O_Å": 2.514, "its_metals": "In at 1.92 Å (5 O), In at 1.92 Å (5 O)", "Bader_charge_e": -0.47}], "from_the_chosen_site_Å": 4.9, "film's_change": {"furthest_move": "O by 1.41 Å", "move_over_0.5_Å": "1 O", "bonds_broken": "2 In–O and 1 Zn–O", "bonds_made": "1 Ga–O"}, "atoms_within_3.5_Å_xyz": "H 0.00 0.00 0.00; In 0.01 -0.83 -1.73; In 0.95 0.50 1.60; O -2.17 0.43 1.19; O 1.56 2.05 0.32; O 0.94 -2.40 -0.62; O -2.03 -1.39 -1.09; O 1.82 0.39 -2.07; In -1.59 -1.56 1.72; O 0.41 -1.26 2.63; Ga -2.94 0.10 -0.44; O 2.88 -0.18 0.81; O -1.27 2.84 0.02; Ga 2.85 1.05 -0.70; O -0.09 1.88 2.73; Ga 0.39 3.37 -0.31; O -0.95 0.27 -3.30", "H's_wavenumbers_cm⁻¹": [1477, 856, 654], "highest_filled_Kohn–Sham_level_with_over_8%_on_H,_where_near_or_over_the_valence_edge_eV": {"r²SCAN": -1.3, "HSE06": -2.22, "DD-PBE0": -3.19, "HISS": -3.05, "HSE06, relaxed": -2.25}, "formation_energy_eV": {"r²SCAN": 1.38, "HSE06": 1.25, "DD-PBE0": 0.82, "HISS": 0.92, "HSE06, relaxed": 1.22}, "of_which_the_images'_correction_in_r²SCAN_eV": 0.12, "a_lower_form_one_hop_away": {"hop": "from H on metal to a hydroxyl", "barrier_in_r²SCAN_eV": 1.06, "formation_energy_eV": {"r²SCAN": 0.87, "HSE06": 0.73, "DD-PBE0": 0.38, "HISS": 0.71, "HSE06, relaxed": 0.7}}, "to_add_for_a_free_energy_eV": {"for its H, against 0.05 bar of H₂": {"100 °C": 0.3, "250 °C": 0.42}}}, {"charge": "−1", "searched_as": "a hydroxyl beside two trapped electrons", "starting_structures": "101, of which 48 gave electrons to the conduction band, 16 went to another place or bonding and 3 trapped their charge elsewhere in the film", "hydrogen_is": "a hydroxyl", "hydrogen": [{"nearest_O_Å": 0.97, "next_O_Å": 1.99, "between_those_O_Å": 2.65, "nearest_O's_metals": "Zn at 1.96 Å (4 O), Zn at 2.13 Å (5 O)", "Bader_charge_e": 0.57}], "trapped_electrons": {"of_the_highest_filled_level": "In with 3 O has 24% (and gains 0.78 e), Ga with 3 O has 15% (and gains 0.42 e)", "closest_of_those_metals": "In–Ga at 2.63 Å, against 3.50 in the perfect film"}, "from_the_chosen_site_Å": 3.44, "film's_change": {"furthest_move": "O by 1.66 Å", "move_over_0.5_Å": "1 O and 1 In", "bonds_broken": "2 In–O, 1 Ga–O and 1 Zn–O", "bonds_made": "1 Zn–O"}, "atoms_within_3.5_Å_xyz": "H 0.00 0.00 0.00; O -0.56 0.38 0.69; O 0.53 -1.91 -0.05; Zn -1.71 1.43 -0.49; O -0.07 -0.36 -2.36; Zn 1.05 0.95 1.97; O 2.39 0.66 0.47; Ga -0.26 -1.95 1.62; Ga -0.44 -2.01 -1.61; Zn 2.38 -1.17 -0.16; O -0.16 2.37 -1.38; O 0.61 -0.81 2.85; Zn 0.93 1.47 -2.72; O 0.68 2.96 1.65; O -2.23 -2.31 -1.36", "H's_wavenumbers_cm⁻¹": [3650, 970, 678], "trapped_electrons'_Kohn–Sham_level_eV": {"r²SCAN": -0.57, "HSE06": -1.2, "DD-PBE0": -2.11, "HISS": -1.77, "HSE06, relaxed": -1.25}, "formation_energy_eV": {"r²SCAN": 1.18, "HSE06": 0.96, "DD-PBE0": 0.55, "HISS": 0.71, "HSE06, relaxed": 0.94}, "of_which_the_images'_correction_in_r²SCAN_eV": 0.09, "to_add_for_a_free_energy_eV": {"for its H, against 0.05 bar of H₂": {"100 °C": 0.44}}, "relaxed_at_+1,_in_r²SCAN_at_the_lower_cutoff": {"over_the_form_given_at_+1_eV": 0.63, "film's_furthest_atom_from_its_first_place_Å": 1.21}}], "level_(+1/−1)_from_the_conduction_edge_eV": {"r²SCAN": 1.16, "HSE06": 0.96, "DD-PBE0": 0.54, "HISS": 0.65, "HSE06, relaxed": 0.93}, "that_level_with_each_form_at_−1_eV": {"searched as H⁻ on metal": {"r²SCAN": 1.26, "HSE06": 1.1, "DD-PBE0": 0.68, "HISS": 0.75, "HSE06, relaxed": 1.08}, "searched as a hydroxyl beside two trapped electrons": {"r²SCAN": 1.16, "HSE06": 0.96, "DD-PBE0": 0.54, "HISS": 0.65, "HSE06, relaxed": 0.93}}, "that_level_with_the_lower_forms_one_hop_away_eV": {"r²SCAN": 1.01, "HSE06": 0.85, "DD-PBE0": 0.46, "HISS": 0.64, "HSE06, relaxed": 0.82}, "stable_charge_at_the_conduction_edge,_before_any_hop": {"r²SCAN": "+1", "HSE06": "+1", "DD-PBE0": "+1", "HISS": "+1", "HSE06, relaxed": "+1"}, "those_methods_agree_on_it": true, "notes": ["In the first form at −1, it settled outside the places or the bonding that were searched, and the values are for where it went.", "In the first form at −1, the film doesn't go back once the defect is undone, but in r²SCAN stays 0.66 eV over where it began."], "note_on_the_runs": "A run of rough relaxations has up to four, with the time of all and the steps of the longest.", "run_times": ["rough r²SCAN relaxations of a search, in our DFT code, 63 runs (174 to 175 atoms): 76 to 2,669 s each on 4 vCPUs (AMD EPYC, Intel Xeon).", "relaxations with a learned potential, and not DFT, 2 runs (175 atoms): 5 to 6 s each on one shared H100.", "r²SCAN relaxation and single point, in our DFT code, 6 runs (174 to 175 atoms): 282 to 621 s each on 8 vCPUs (AMD EPYC, Intel Xeon).", "single points in HSE06, DD-PBE0, HISS, with the search for lower states, in our DFT code, 3 runs (175 atoms): 43 to 58 s each on one H100.", "HSE06 relaxation and single point, in our DFT code, 3 runs (175 atoms): 26 to 27 s each on one H100.", "r²SCAN force constants by finite differences, in our DFT code, 3 runs (175 atoms): 291 to 423 s each on 8 vCPUs (AMD EPYC, Intel Xeon).", "the molecule H₂ in each method, in our DFT code (2 atoms): 59 s on one H200.", "single points in HSE06, DD-PBE0, HISS, with the search for lower states, in our DFT code (174 atoms): 2,368 s on 16 vCPUs (Intel Xeon).", "HSE06 relaxation and single point, in our DFT code (174 atoms): 868 s on 16 vCPUs (Intel Xeon).", "single points in r²SCAN, HSE06, DD-PBE0, HISS, with the search for lower states, in our DFT code (174 atoms): 2,927 s on 32 vCPUs (AMD EPYC).", "single points in HSE06, with the search for lower states, in our DFT code (174 atoms): 46 s on one H100."]}